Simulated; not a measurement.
{"formula": "Li4Be3(PO4)3Br", "space_group": "P-43n", "property": "band gap", "method": {"name": "HSE06, without phonons or spin–orbit coupling, but for the values that name the coupling", "program": "dft"}, "notes": ["The change that spin–orbit coupling makes to the gap is from HSE06 made self-consistent with it."], "values": {"band_gap_eV": 7.51, "gap_type": "direct", "valence_top_at": "Γ", "conduction_bottom_at": "Γ", "least_direct_gap_eV": 7.51, "band_gap_with_spin_orbit_eV": 7.37, "least_direct_gap_with_spin_orbit_eV": 7.37}, "structure": {"cell": {"a": 8.07}, "sites": [["Li", "8e", 0.1828, 0.1828, 0.1828], ["Be", "6c", 0.25, 0.5, 0], ["P", "6d", 0.25, 0, 0.5], ["O", "24i", 0.0814, 0.3639, 0.6444], ["Br", "2a", 0, 0, 0]], "relaxed_in": "r²SCAN", "starting_structure": "a calculated one from the Materials Project"}, "ground_state": {"method": "r²SCAN", "program": "dft", "energy_above_hull_meV_per_atom": 0, "band_gap_eV": 6.68, "magnetic_order": "none"}, "notes_on_the_results": {"on_the_method": {"known_error": "In our tests on 19 crystals other than halides to which it gave over 6 eV, HSE06 missed the measured gap, mostly an edge of absorption, by 0.65 eV on average, and was usually too narrow."}}, "run_times": {"this_property": ["HSE06 single point with band energies (46 atoms, 3×3×3 k-mesh, bands at 3 k-points): 50 s on 16 vCPUs (AMD EPYC).", "r²SCAN+SOC single point with band energies (46 atoms, 3×3×3 k-mesh, with a search for the band edges over many further k-points): 31 s on 16 vCPUs (AMD EPYC).", "HSE06+SOC single point (46 atoms, 3×3×3 k-mesh): 2.4 min on 32 vCPUs (AMD EPYC).", "Together these used 99 vCPU-minutes."]}}